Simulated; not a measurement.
{"formula": "RuSbO4", "space_group": "I4_1md", "property": "piezoelectric response", "method": {"name": "r²SCAN, from the Berry phases and stresses of strained cells, the Born charges and the vibrations at Γ, at 0 K, with those charges from Berry phases, and with the electronic permittivity in HSE06, in its magnetic order", "program": "dft", "known_error": "In our tests of r²SCAN on three crystals like wurtzite, d₃₃ was 2 to 20% from the measured one, and a soft crystal's coefficients, or those whose electrons' and atoms' parts largely cancel, can be much further off; none of those tests was on a magnet."}, "notes": ["Perturbation theory here doesn't take r²SCAN with spin, so the electronic permittivity, on which k² and g rest in part, is HSE06's. In our tests HSE06's electronic permittivity was 5% below the measured one in MnO, and 7 to 25% below PBEsol+U's in four oxides.", "The coefficients are the independent ones of one domain, in Voigt's notation, with x along a and y in the plane of a and b. e is for a held strain, and d for a free crystal. Both change sign in the inverted crystal.", "The values leave out spin–orbit coupling.", "The remaining notes are on the crystal's structure and ground state.", "The magnetic orders were compared without spin–orbit coupling, which is strong on Ru, and can change which is lowest.", "r²SCAN can choose the wrong magnetic order, or give one to a crystal that really has none."], "caution": "Some of these results are doubtful; see the notes after them.", "structure": {"cell": {"a": 6.551, "c": 6.303}, "sites": [["Ru", "4a", 0, 0, 0], ["Sb", "4a", 0, 0, 0.4913], ["O", "8b", 0, 0.1923, 0.7377], ["O", "8b", 0, 0.1953, 0.248]], "relaxed_in": "r²SCAN", "starting_structure": "a calculated one from the Alexandria database"}, "values": {"largest_longitudinal_e_C_per_m2": 0.11, "largest_longitudinal_d_pC_per_N": 0.5, "largest_shear_d_pC_per_N": 1.2, "size_of_hydrostatic_d_pC_per_N": 0.2, "largest_longitudinal_g_mV_m_per_N": 5.1, "largest_thickness_coupling_k2_percent": 0.0, "largest_shear_thickness_coupling_k2_percent": 0.1, "largest_clamped_film_e31f_C_per_m2": 0.18, "largest_harvesting_figure_GPa": 0.32, "e_C_per_m2": {"e15": -0.12, "e31": -0.09, "e33": 0.11}, "d_pC_per_N": {"d15": -1.2, "d31": -0.3, "d33": 0.4}, "elastic_constants_GPa": {"C11": 471, "C12": 23.9, "C13": 151, "C33": 498, "C44": 99.9, "C66": 34.7}}, "ground_state": {"method": "r²SCAN", "program": "dft", "energy_above_hull_meV_per_atom": 0, "magnetic_order": "antiferromagnetic"}, "notes_on_the_results": {"notes": ["The longitudinal e is largest in size along c, at +0.11 C/m². Of that, +0.07 comes from the electrons with the atoms held, and +0.04 from the atoms' shifts.", "A plate's most nearly longitudinal thickness vibration has a coupling k² of under 0.1%, however the plate is cut. A shear thickness vibration's k² is up to 0.1%, with the normal along any direction normal to c. Its motion is along (x, y, z) = (0.00, 0.00, 1.00) if the normal lies along x, with an e of 0.12 C/m² in size and a stiffness at zero field of 99.9 GPa. The static permittivity along that normal is 12.2.", "In a film that its substrate holds in the plane, the transverse coefficient e₃₁,f, which is the charge on its faces for a stretch in the plane, is up to 0.18 C/m² in size, with the film's normal along (x, y, z) = (0.63, 0.63, 0.44). With that normal, e₃₁,f is +0.18 C/m² for a stretch along (x, y, z) = (−0.31, −0.31, 0.90), against +0.02 for one across that. Of the +0.18, +0.14 comes from the electrons with the atoms held, and +0.04 from the atoms' shifts. The harvesting figure e₃₁,f²/ε is up to 0.32 GPa, with the normal along (x, y, z) = (0.63, 0.63, 0.45), where the film's relative permittivity is 11.7.", "In size, the largest longitudinal d is 0.5 pC/N, along any direction 59° from c. The largest voltage coefficient g of a plate with electrodes on its faces, which is d over the free crystal's permittivity, both along its normal, is 5.1 mV m/N, along any direction 58° from c. The largest shear coefficient of any cut is 1.2 pC/N in size, with the field along any direction normal to c, and the shear in a plane that contains the field. The hydrostatic coefficient, which is the polarisation that an equal pressure on all sides gives, is 0.2 pC/N in size. For a field along the polar axis, in whichever sense gives the larger result, the least of the three principal strain coefficients is −0.3 pC/N. That is no further from zero than its error of 0.8 pC/N, so its sign isn't settled.", "For comparison, the crystal was relaxed again and calculated wholly in PBEsol, with a U of 3.5 eV on Ru. Its volume there is the same. Its gap on the k-mesh is then 0.60 eV. That gives a largest longitudinal e of 0.10 C/m² and d of 0.5 pC/N. That relaxation, and any run in PBEsol with phonons or Berry phases, count in this record's times, but not in its values.", "The remaining notes are on the crystal's structure and ground state.", "Without a U, the gap in r²SCAN of a compound with moments on an open d shell can be several times too narrow."]}, "run_times": {"this_property": ["r²SCAN finite-difference Γ-point phonons with their ground state (12 atoms, 192 k-points, spin-polarised): 6.2 min on 16 vCPUs (Intel Xeon).", "r²SCAN single point with Berry-phase polarisation, 20 runs (12 atoms, spin-polarised): from 10 s to 47 s (both of those: 7×7×7 k-mesh) on 16 vCPUs, summing to 8.2 min.", "HSE06 single point (12 atoms, 4×4×4 k-mesh, spin-polarised): 37 s on 16 vCPUs (Intel Xeon).", "HSE06 DFPT permittivity and Born charges with their ground state (12 atoms, 4×4×4 k-mesh, further k-points of its own for the field's response, spin-polarised): 2.1 min on 32 vCPUs (AMD EPYC).", "PBEsol+U single point, 5 runs (12 atoms, spin-polarised): from 7 s (4×4×4 k-mesh) to 22 s (256 k-points) on 4 vCPUs (AMD EPYC), summing to 55 s.", "PBEsol+U search for the lowest filling of the orbitals, 2 runs (12 atoms, 3×3×3 k-mesh, spin-polarised, light settings): 8 to 25 s each on 4 vCPUs (AMD EPYC).", "PBEsol+U relaxation (12 atoms, 5×5×5 k-mesh, spin-polarised, 6 steps): 10 s on 16 vCPUs (AMD EPYC).", "PBEsol+U single point with band energies (12 atoms, 256 k-points, bands at 136 k-points, spin-polarised): 13 s on 16 vCPUs (AMD EPYC).", "PBEsol+U single point with band energies (12 atoms, 256 k-points, bands at 31 k-points, spin-polarised): 29 s on 4 vCPUs (AMD EPYC).", "PBEsol+U DFPT Γ-point phonons, permittivity and Born charges with their ground state (12 atoms, 192 k-points, further k-points of its own for the field's response, spin-polarised): 82 s on 16 vCPUs (Intel Xeon).", "PBEsol+U single point with Berry-phase polarisation, 5 runs (12 atoms, 6×6×6 k-mesh, spin-polarised): 26 to 41 s each on 4 vCPUs (Intel Xeon), summing to 2.8 min.", "Together these used 5.9 vCPU-hours."]}}